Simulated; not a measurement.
{"formula": "Ca5Ga6O14", "space_group": "Cmc2_1", "property": "Seebeck coefficient against doping and temperature", "of": {"carriers": "electrons"}, "method": {"name": "Boltzmann equation at a constant relaxation time, on HSE06's bands with spin–orbit coupling, as our own script fitted them to its levels and r²SCAN's", "program": "The DFT code and BoltzTraP2 26.3.1", "known_error": "In our only tests with gaps over 1 eV in r²SCAN, on three oxides and TiCoSb, whose gaps reach 2.2 eV, it fell short of all 14 measured coefficients, typically by a third. Our checks add no k-points between the lines that a note describes, so a value can occasionally be off by several times what they show, above all where many bands cross near an edge, as in a supercell."}, "notes": ["Each mass is that of one parabolic band with as many electrons and the same conductivity or Seebeck coefficient.", "The values without an axis are for grains of all orientations side by side.", "While one sign of carrier conducts, the coefficient depends on how the relaxation time changes with energy, and not on its length. The second set of values has scattering in proportion to the density of states, which in doped crystals missed measurements by more, nearly always falling short, and sometimes had the wrong sign.", "The highest power factor is sought among the dopings of 10¹⁷ to 10²¹ per cm³ that give the coefficient the carriers' own sign, and leave the Fermi level within 0.5 eV of the gap.", "Doping only moves the Fermi level in the static crystal's bands, which is crude at 10²¹ per cm³. Phonon drag and polarons are left out, and whether the crystal can be so doped or so heated isn't calculated.", "The remaining notes are on the crystal's structure and ground state.", "The gap in r²SCAN is typically 20 to 30% too narrow, by our tests."], "structure": {"cell": {"a": 11.49, "b": 11.269, "c": 10.473}, "sites": [["Ca", "4a", 0, 0.0268, 0], ["Ca", "8b", 0.1427, 0.316, 0.0452], ["Ca", "8b", 0.1586, 0.3999, 0.4974], ["Ga", "4a", 0, 0.1997, 0.3049], ["Ga", "4a", 0, 0.4997, 0.2799], ["Ga", "8b", 0.1437, 0.1453, 0.7371], ["Ga", "8b", 0.244, 0.097, 0.2687], ["O", "4a", 0, 0.1129, 0.6723], ["O", "4a", 0, 0.2005, 0.1314], ["O", "4a", 0, 0.3534, 0.3672], ["O", "4a", 0, 0.4884, 0.1082], ["O", "8b", 0.1253, 0.1245, 0.3794], ["O", "8b", 0.1263, 0.4342, 0.8665], ["O", "8b", 0.1608, 0.1494, 0.9096], ["O", "8b", 0.2138, 0.2781, 0.6626], ["O", "8b", 0.2346, 0.028, 0.654]], "relaxed_in": "r²SCAN", "starting_structure": "a calculated one from the Materials Project"}, "values": {"net_doping_per_cm3": [1e+18, 1e+19, 1e+20, 1e+21], "seebeck_coefficient_microvolt_per_K": {"300 K": [-374, -186, -55, null], "600 K": [-464, -270, -104, null], "900 K": [-518, -321, -143, null]}, "seebeck_coefficient_with_scattering_by_density_of_states_microvolt_per_K": {"300 K": [-329, -147, -34, null], "600 K": [-417, -224, -69, null], "900 K": [-468, -273, -101, null]}, "seebeck_coefficient_by_axis_microvolt_per_K": {"a": {"300 K": [-374, -186, -55, null], "600 K": [-464, -270, -104, null], "900 K": [-518, -322, -143, null]}, "b": {"300 K": [-374, -186, -55, null], "600 K": [-464, -270, -104, null], "900 K": [-518, -321, -143, null]}, "c": {"300 K": [null, null, -55, null], "600 K": [-464, -270, -104, null], "900 K": [-517, -321, -143, null]}}, "conductivity_over_relaxation_time_1e18_per_ohm_m_s": {"300 K": [0.07, 0.7, 6.6, null], "600 K": [0.068, 0.68, 6.5, null], "900 K": [0.066, 0.66, 6.4, null]}, "conductivity_over_relaxation_time_by_axis_1e18_per_ohm_m_s": {"a": {"300 K": [0.074, 0.73, 7.0, null], "600 K": [0.072, 0.72, 6.9, null], "900 K": [0.07, 0.7, 6.7, null]}, "b": {"300 K": [0.07, 0.69, 6.6, null], "600 K": [0.068, 0.68, 6.5, null], "900 K": [0.066, 0.66, 6.3, null]}, "c": {"300 K": [null, null, 6.3, null], "600 K": [0.065, 0.65, 6.2, null], "900 K": [0.063, 0.63, 6.0, null]}}, "fermi_level_above_the_conduction_band_bottom_eV": {"300 K": [-0.04, 0.03, 0.19, null], "600 K": [-0.15, -0.02, 0.18, null], "900 K": [-0.27, -0.09, 0.16, null]}, "conductivity_mass_in_electron_masses": {"300 K": [0.4, 0.4, 0.43, null], "600 K": [0.41, 0.41, 0.43, null], "900 K": [0.42, 0.43, 0.44, null]}, "seebeck_mass_in_electron_masses": {"300 K": [0.39, 0.4, 0.4, null], "600 K": [0.4, 0.4, 0.4, null], "900 K": [0.4, 0.4, 0.41, null]}, "highest_power_factor_over_relaxation_time_1e10_W_per_m_K2_s": {"300 K": 2.6, "600 K": 7.2, "900 K": 13}, "doping_at_that_power_factor_per_cm3": {"300 K": 2e+19, "600 K": 6e+19, "900 K": 1e+20}, "seebeck_coefficient_at_that_power_factor_microvolt_per_K": {"300 K": -132, "600 K": -134, "900 K": -135}, "gap_of_these_bands_eV": 4.9}, "ground_state": {"method": "r²SCAN", "program": "dft", "energy_above_hull_meV_per_atom": 2, "magnetic_order": "none"}, "notes_on_the_results": {"notes": ["The bands are r²SCAN's, corrected by a fit to HSE06's own levels at 35 k-points. Near the edges the fit misses a point that is left out of it by about 2 meV, on average.", "The bands have a gap of 4.90 eV, against a gap of 3.83 eV in r²SCAN with spin–orbit coupling.", "Within 0.3 eV of their bottom, the conduction bands have minima at Γ (one valley).", "The sums count the calculated bands' states within 1.2 eV of the band edges, with BoltzTraP2's limit on the Fermi function's argument (fd._FD_XMAX) set to 60. For the second set, our script finds the mean squared velocity at each energy in bins of 0.005 meV, on up to eight randomly shifted k-meshes.", "BoltzTraP2 interpolated the bands from 219 k-points that symmetry leaves distinct, and misses further points near the edges by about 2 meV. The crystal's lattice planes lie up to 10.5 Å apart, so each k-point near a band edge was put on a line of 12 across the zone, at right angles to those planes. As a check, the sums were repeated with lines of half as many, and with a Fourier series that is smoother from one line to the next, each time with other random shifts. That changes the given tables of Seebeck coefficients and conductivities by 5% or less, with a coefficient's size taken as at least 86 μV/K and at most 500. Any that it changes by over 5%, or doesn't give, is null, as is an axis's coefficient wherever its conductivity is. So is any mass or power factor that rests on one, or itself changes by over 10%, or whose best doping isn't settled.", "A Seebeck coefficient is also null where the Fermi level would lie over 0.5 eV beyond the gap, which wasn't calculated."]}, "run_times": {"this_property": ["r²SCAN+SOC single point with band energies, 5 runs (50 atoms, 16 k-points): from 75 s (bands at 5 k-points) to 3.0 min (bands at 35 k-points) on 16 vCPUs (AMD EPYC), summing to 12 min.", "Gaussian-process model of a hybrid's correction to the bands, 3 runs: 1 to 2 s each on 4 vCPUs (Intel Xeon), summing to 5 s.", "HSE06+SOC single point with band energies, 5 runs (50 atoms, 8 k-points, bands at 6 k-points, light settings): 19 to 38 min each on 8 vCPUs, summing to 2.3 h.", "r²SCAN+SOC single point with band energies, 4 runs (50 atoms, 16 k-points): from 3.4 min (bands at 35 k-points) to 9.1 min (bands at 34 k-points) on 16 vCPUs (Intel Xeon), summing to 29 min.", "BoltzTraP2, band interpolation and Boltzmann transport, 3 runs (50 atoms, 74 bands): from 48 s to 55 s (both of those: 219 irreducible k-points) on 4 vCPUs (AMD EPYC), summing to 2.6 min.", "BoltzTraP2, band interpolation and search for valleys (50 atoms, 74 bands, 87 irreducible k-points): 3 s on 4 vCPUs (AMD EPYC).", "Together these used 29 vCPU-hours."]}}